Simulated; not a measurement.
{"formula": "TaFe6P4", "space_group": "P-6m2", "property": "relaxed structure and formation energy", "method": {"name": "r²SCAN", "program": "dft", "known_error": "On magnetic metals in our tests, it missed measured formation enthalpies by 0.08 eV per atom and volumes by 2% on average. Its competing phases and elements may have used any of our builds. Put on one zero, their energies agreed within 0.13 meV per atom in nine of ten, but about one magnetic run in fifty ended in another state."}, "notes": ["A learned potential took the relaxation's first steps, and DFT finished it. No distortion of lower symmetry was looked for, except any that an order of spins or orbitals brings, so the crystal may be unstable against one.", "The values with spin–orbit coupling rest on a further run, with no atom moved and the spins started along c. All the others leave it out.", "The hull is built from a list of measured and predicted phases of these elements, in the same method. Most of those were relaxed by a learned potential and then loosely by DFT, which in a few left the potential's cell as it was.", "In our tests the cohesive energies of 22 transition metals missed by 0.4 eV per atom on average, and a compound carries its elements' errors in proportion.", "The states at the Fermi level are averaged over about 0.1 eV.", "A label such as Fe1 counts that element's sites, in the structure's order.", "The formation energy is relative to bcc Ta, ferromagnetic bcc Fe and black P (measured enthalpies usually start from red P or else from white P, which lies higher).", "Our list of phases has no other structure of this formula, so none was compared.", "r²SCAN puts the magnetic metals Cr, Fe and Co too low in energy beside many of their compounds, so one that has been made can seem unstable, most of all where that element is among its competing phases. In our tests, the formation energies of CoSb, Co₂P, Zr₂Co, HfCo₂, FeGe, FeSi and Cr₃Si lay about 0.1 to 0.2 eV per atom above measured ones, but those of Pt's alloys with Cr or Fe (CrPt₃, FePt, FePt₃ and Fe₃Pt) lay about as far below.", "r²SCAN can give a metal moments that are too large, or that the real one lacks, and can choose the wrong order."], "caution": "Some of these results are doubtful; see the notes after them.", "structure": {"cell": {"a": 6.519, "c": 3.478}, "sites": [["Ta", "1a", 0, 0, 0], ["Fe", "3j", 0.5397, 0.4603, 0], ["Fe", "3k", 0.1994, 0.8006, 0.5], ["P", "1c", "1/3", "2/3", 0], ["P", "3k", 0.8189, 0.1811, 0.5]], "relaxed_in": "r²SCAN", "before_relaxation": {"source": "a guess, made by putting other elements into another crystal's structure, and relaxing or resizing it with learned potentials", "space_group": "P-6m2", "cell": {"a": 6.506, "c": 3.447}, "sites": [["Ta", "1a", 0, 0, 0], ["Fe", "3j", 0.5411, 0.4589, 0], ["Fe", "3k", 0.1993, 0.8007, 0.5], ["P", "1c", "1/3", "2/3", 0], ["P", "3k", 0.8186, 0.1814, 0.5]]}}, "values": {"formation_energy_eV_per_atom": -0.371, "energy_above_hull_meV_per_atom": 88, "cohesive_energy_eV_per_atom": 4.87, "band_gap_eV": 0.0, "states_at_fermi_level_per_eV_per_atom": 0.54, "unenhanced_sommerfeld_coefficient_mJ_per_K2_per_mol_of_atoms": 1.27, "density_g_per_cm3": 8.3, "volume_Å3_per_atom": 11.64, "magnetic_order": "antiferromagnetic", "kind_of_order_is_decided_in_this_method": true, "net_moment_μB_per_formula_unit": 0.0, "formation_energy_with_spin_orbit_eV_per_atom": -0.37, "band_gap_with_spin_orbit_eV": 0.0, "states_at_fermi_level_with_spin_orbit_per_eV_per_atom": 0.55, "dimensions_of_bonding": 3, "is_polar": false, "nearest_neighbours_Å": {"Fe–P": 2.16, "Ta–P": 2.68}, "neighbours": {"Ta": "6 P at 2.68 Å, 12 Fe (6 at 2.84 and 6 at 3.29 Å) and 2 Ta at 3.48 Å [TaP₆ trigonal prism]", "Fe1": "5 P (1 at 2.33 and 4 at 2.36 Å), 6 Fe (2 at 2.48 and 4 at 2.69 Å) and 2 Ta at 3.29 Å", "Fe2": "4 P (2 at 2.16 and 2 at 2.30 Å), 6 Fe (2 at 2.62 and 4 at 2.69 Å) and 2 Ta at 2.84 Å [FeP₄ tetrahedron, angles 98 to 112°]", "P1": "9 Fe (6 at 2.30 and 3 at 2.33 Å)", "P2": "6 Fe (2 at 2.16 and 4 at 2.36 Å) and 2 Ta at 2.68 Å"}, "lowest_mixture_of_other_formulas": [{"formula": "FeP", "space_group": "Pnma", "share_of_atoms": 0.364, "formation_energy_eV_per_atom": -0.45, "structure_is_from": "the Materials Project"}, {"formula": "Fe3P", "space_group": "I-4", "share_of_atoms": 0.364, "formation_energy_eV_per_atom": -0.264, "structure_is_from": "the Materials Project"}, {"formula": "TaFeP", "space_group": "Pnma", "share_of_atoms": 0.273, "formation_energy_eV_per_atom": -0.732, "structure_is_from": "the Materials Project"}], "energy_above_that_mixture_meV_per_atom": 88}, "notes_on_the_results": {"notes": ["Through its 6 P, Ta shares faces with 2 Ta, edges with 12 Fe, and corners with 12 Fe. Through its 5 P, Fe1 shares edges with 2 Ta and 8 Fe, and corners with 4 Ta and 12 Fe (Fe–P–Fe 120 to 131°). Through its 4 P, Fe2 shares edges with 2 Ta and 6 Fe, and corners with 14 Fe (Fe–P–Fe 98 to 142°).", "The relaxed crystal is itself among the listed phases, one built by analogy with a form of ScRu₆P₄.", "In its magnetic order, a distortion shifts atoms by up to 0.06 Å, which is averaged out in the structure that is given."]}, "run_times": {"relaxation_and_ground_state": ["The learned potential PET-OMat, first guess at the structure, which DFT may not use (11 atoms): 10 s on 4 vCPUs (AMD EPYC).", "r²SCAN single point (11 atoms, 112 k-points, spin-polarised): 3.1 min on 4 vCPUs (AMD EPYC).", "r²SCAN relaxation, 8 runs: from 9 s (11 atoms, 396 k-points, 6 steps) to 49 s (22 atoms, 162 k-points, spin-polarised, 7 steps) on 16 vCPUs (AMD EPYC), summing to 4.0 min.", "r²SCAN single point, 7 runs (11 atoms, light settings): from 10 s (396 k-points) to 20 s (396 k-points, spin-polarised) on 4 vCPUs (AMD EPYC), summing to 2.0 min.", "r²SCAN single point, 20 runs (spin-polarised): from 11 s (11 atoms, 396 k-points, light settings) to 85 s (22 atoms, 448 k-points) on 16 vCPUs (AMD EPYC), summing to 10 min.", "r²SCAN single point with band energies (22 atoms, 448 k-points, bands at 126 k-points, spin-polarised): 69 s on 16 vCPUs (AMD EPYC).", "r²SCAN single point with density of states (22 atoms, 5×5×5 k-mesh, 10×10×10 k-mesh for the density of states, spin-polarised): 32 s on 16 vCPUs (AMD EPYC).", "r²SCAN+SOC single point with density of states (22 atoms, 5×5×5 k-mesh, 10×10×10 k-mesh for the density of states): 1.8 min on 16 vCPUs (AMD EPYC).", "Together these used 5.0 vCPU-hours."]}}